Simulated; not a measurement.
{"formula": "ZnGa3ON3", "space_group": "P1", "property": "point defect", "of": {"defect": "interstitial H"}, "method": {"name": "HSE06 supercell at one k-point, with the atoms held where r²SCAN left them after a search in PBEsol, and corrected for its size", "program": "VASP 6.6.1, with our DFT code for the band gap and the permittivities, and pydefect 0.10.1 for the correction", "known_error": "Hydrogen's levels were 0.09 eV from measured ones on average in eight semiconductors."}, "notes": ["Charges from +1 to −1 were calculated, in a supercell of 96 atoms whose images lie 11.1 Å apart. There, at one mean-value k-point, away from Γ, VASP relaxed twelve defect structures with PBEsol, and then, with r²SCAN, the best at each charge that the defect held. A relaxation stops, often at its first step in the second functional, once it is predicted to gain under 4 meV more in the first or 8 meV in the second, and that gain is counted. One that runs out of steps may have up to 50 meV left. The size correction (after Kumagai and Oba) uses a static permittivity of 9.6 to 10.9 by axis.", "Only its likeliest places were calculated, so a lower one may have been missed. Only the nearest neighbours are listed, so longer bonds may be left out.", "The remaining notes are on the crystal's structure and ground state.", "The gap of an oxide of Zn, Cd, In or tetravalent Sn in r²SCAN is often half the real one."], "caution": "Some of these results are doubtful; see the notes after them.", "structure": {"cell": {"a": 6.395, "b": 6.395, "c": 10.393, "alpha": 90.03, "beta": 90.05, "gamma": 119.99}, "sites": [["Zn", "1a", 0, 0, 0], ["Zn", "1a", 0.1609, 0.8238, 0.2469], ["Zn", "1a", 0.4902, 0.496, 0.4992], ["Zn", "1a", 0.6615, 0.8387, 0.7503], ["Ga", "1a", 0.1494, 0.3239, 0.7559], ["Ga", "1a", 0.1569, 0.3376, 0.2557], ["Ga", "1a", 0.1579, 0.8303, 0.7543], ["Ga", "1a", 0.4832, 0.9973, 0.0055], ["Ga", "1a", 0.4829, 0.487, 0.0044], ["Ga", "1a", 0.5011, 0.0031, 0.5057], ["Ga", "1a", 0.6481, 0.828, 0.2561], ["Ga", "1a", 0.6577, 0.3231, 0.7541], ["Ga", "1a", 0.6584, 0.3285, 0.2543], ["Ga", "1a", 0.983, 0.4841, 0.5039], ["Ga", "1a", 0.985, 0.0023, 0.5061], ["Ga", "1a", 0.9913, 0.4963, 0.0042], ["O", "1a", 0.1554, 0.8286, 0.4501], ["O", "1a", 0.4846, 0.4846, 0.7016], ["O", "1a", 0.6442, 0.8216, 0.9498], ["O", "1a", 0.9831, 1.0011, 0.1995], ["N", "1a", 0.1498, 0.326, 0.4403], ["N", "1a", 0.1599, 0.338, 0.9402], ["N", "1a", 0.16, 0.8228, 0.9407], ["N", "1a", 0.4841, 0.9993, 0.69], ["N", "1a", 0.4898, 0.4957, 0.1915], ["N", "1a", 0.4992, 0.0016, 0.1899], ["N", "1a", 0.6564, 0.3294, 0.9406], ["N", "1a", 0.6594, 0.3262, 0.4404], ["N", "1a", 0.6602, 0.8367, 0.441], ["N", "1a", 0.9837, 0.4865, 0.19], ["N", "1a", 0.9896, 0.4962, 0.6905], ["N", "1a", 0.9998, 0.9996, 0.6908]], "relaxed_in": "r²SCAN", "starting_structure": "a calculated one from the Open Quantum Materials Database"}, "values": {"host_band_gap_eV": 2.61, "stable_charges": [1, 0], "transition_levels": [{"charges": "+1/0", "above_valence_band_eV": 2.58, "below_conduction_band_eV": 0.03, "kind": "shallow donor"}]}, "ground_state": {"method": "r²SCAN", "program": "our DFT code", "energy_above_hull_meV_per_atom": 32, "magnetic_order": "none"}, "notes_on_the_results": {"notes": ["VASP then ran HSE06 on three of the defect's structures and on the perfect cell, with the atoms held. Those are the states that were stable in r²SCAN or might become so, and the hybrid hasn't tested any other charge. The valence-band top is the perfect cell's highest level, moved by r²SCAN's step from its k-point to the true top, and the gap of 2.6 eV is HSE06's by our DFT code.", "As the Fermi level rises through the gap, the defect's charge goes from +1 to 0. (+1/0) is shallow: no deeper state of its electron was found, and a hydrogen-like model with a calculated band mass of 0.19 free-electron masses binds it by roughly 0.026 eV. No negative state was found to be stable in the gap (though the crossing (+1/−1) lies only 0.18 eV inside the conduction band).", "Counting from the valence-band top, the study from r²SCAN's energies, in the same gap, has (+1/0) shallow, about 0.026 eV from the conduction-band bottom by a hydrogen-like model.", "At a charge of +1, it has 1 N at 1.02 Å.", "In HSE06 some of the charge is in a band at a charge of 0, so that state is left out.", "These further numbers aren't settled. A state at a charge of 0 isn't counted, since some of the charge is in a band. If it is counted, then by HSE06's own states, at +1, 0 and −1, (+1/0) lies 0.67 eV inside the conduction band. The energy of so spread an electron depends on the cell. At its one k-point, the perfect crystal's lowest empty level lies 1.01 eV above the conduction-band bottom, and the electron gains up to 0.12 eV by exchange with itself.", "A shallow level's depth isn't the hybrid's own, since the model takes its mass and permittivity from the study in r²SCAN. HSE06 often makes so wide a gap too narrow, by a few tenths of an eV or, in the widest, by over 2 eV, so levels may lie further from one edge or both than is given, and one just inside the true gap may be missed."]}, "run_times": {"this_property": ["Our DFT code, r²SCAN single point (32 atoms, 32 k-points): 27 s on 4 vCPUs (Intel Xeon 6975P-C).", "Our DFT code, HSE06 single point (32 atoms, 32 k-points): 8.1 min on 16 vCPUs (AMD EPYC).", "Our DFT code, r²SCAN single point with band energies (32 atoms, 60 k-points, bands at 4 k-points): 56 s on 16 vCPUs (Intel Xeon).", "Our DFT code, r²SCAN DFPT Γ-point phonons, permittivity and Born charges with their ground state (32 atoms, 60 k-points, 120-point k-mesh for the density and further k-points of its own for the field's response): 13 min on 16 vCPUs (AMD EPYC).", "pydefect, finite-size charge corrections, 14 runs: 2 to 3 s each on 4 vCPUs, summing to 33 s.", "Its runs, timed or not, include those on the perfect crystal, and the semilocal search for the defect's structures."]}}